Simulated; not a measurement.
{"formula": "Hf3MoB4", "space_group": "Pm", "property": "relaxed structure and formation energy", "method": {"name": "r²SCAN", "program": "dft", "known_error": "On alloys and other crystals with few anions or none in our tests, it missed measured formation enthalpies by 0.05 eV per atom and volumes by 1.5% on average. Its competing phases and elements may have used any of our builds. Put on one zero, their energies agreed within 0.13 meV per atom in nine of ten, but about one magnetic run in fifty ended in another state."}, "notes": ["A learned potential took the relaxation's first steps, and DFT finished it. No distortion of lower symmetry was looked for, except any that an order of spins or orbitals brings, so the crystal may be unstable against one.", "The values with spin–orbit coupling rest on a further run, with no atom moved. All the others leave it out.", "The hull is built from a list of measured and predicted phases of these elements, in the same method. Most of those were relaxed by a learned potential and then loosely by DFT, which in a few left the potential's cell as it was.", "In our tests the cohesive energies of 22 transition metals missed by 0.4 eV per atom on average, and a compound carries its elements' errors in proportion.", "The states at the Fermi level are averaged over about 0.1 eV.", "A label such as Hf1 counts that element's sites, in the structure's order.", "The formation energy is relative to hcp Hf, bcc Mo and α-rhombohedral B.", "Our list of phases has no other structure of this formula, so none was compared."], "values": {"formation_energy_eV_per_atom": -0.772, "energy_above_hull_meV_per_atom": 62, "cohesive_energy_eV_per_atom": 6.96, "band_gap_eV": 0.0, "states_at_fermi_level_per_eV_per_atom": 0.34, "unenhanced_sommerfeld_coefficient_mJ_per_K2_per_mol_of_atoms": 0.8, "density_g_per_cm3": 11.54, "volume_Å3_per_atom": 12.13, "magnetic_order": "none", "formation_energy_with_spin_orbit_eV_per_atom": -0.775, "band_gap_with_spin_orbit_eV": 0.0, "states_at_fermi_level_with_spin_orbit_per_eV_per_atom": 0.34, "dimensions_of_bonding": 3, "is_polar": true, "nearest_neighbours_Å": {"B–B": 1.86, "Mo–B": 2.37, "Hf–B": 2.44}, "neighbours": {"Hf1": "7 B at 2.45 to 2.67 Å, 2 Mo at 3.01 Å and 8 Hf at 3.02 to 3.52 Å", "Hf2": "7 B at 2.44 to 2.66 Å, 4 Mo (2 at 3.00 and 2 at 3.02 Å) and 6 Hf at 3.00 to 3.52 Å", "Hf3": "7 B at 2.46 to 2.74 Å, 8 Hf at 3.00 to 3.17 Å and 2 Mo at 3.35 and 3.41 Å", "Mo": "7 B (6 at 2.37 to 2.41 and 1 at 2.85 Å), 8 Hf at 3.00 to 3.41 Å and 2 Mo at 3.17 Å", "B1 and B2": "2 B at 1.86 to 1.88 Å (115 to 117° apart), 2 Mo at 2.38 to 2.41 Å and 5 Hf at 2.46 to 2.67 Å", "B3": "2 B at 1.86 Å (117° apart), 2 Mo at 2.37 and 2.85 Å and 5 Hf (2 at 2.44, 2 at 2.45 and 1 at 2.47 Å)", "B4": "2 B at 1.88 Å (115° apart), 1 Mo at 2.38 Å and 6 Hf at 2.46 to 2.74 Å"}, "lowest_mixture_of_other_formulas": [{"formula": "HfB2", "space_group": "P6/mmm", "share_of_atoms": 0.736, "formation_energy_eV_per_atom": -1.07, "structure_is_from": "the Materials Project"}, {"formula": "Hf9Mo4B", "space_group": "P6_3/mmc", "share_of_atoms": 0.135, "formation_energy_eV_per_atom": -0.192, "structure_is_from": "the Materials Project"}, {"formula": "HfMo2", "space_group": "Fd-3m", "share_of_atoms": 0.13, "formation_energy_eV_per_atom": -0.166, "structure_is_from": "the Materials Project"}], "energy_above_that_mixture_meV_per_atom": 62}, "structure": {"cell": {"a": 4.826, "b": 3.17, "c": 6.346, "beta": 91.13}, "sites": [["Hf", "1a", 0, 0, 0], ["Hf", "1a", 0.254, 0, 0.484], ["Hf", "1b", 0.5048, 0.5, 0.8415], ["Mo", "1b", 0.7471, 0.5, 0.3505], ["B", "1a", 0.4832, 0, 0.1415], ["B", "1a", 0.775, 0, 0.6295], ["B", "1b", 0.2967, 0.5, 0.1944], ["B", "1b", 0.9695, 0.5, 0.6885]], "relaxed_in": "r²SCAN", "before_relaxation": {"source": "a guess, made by putting other elements into another crystal's structure, and relaxing or resizing it with learned potentials", "space_group": "Pm", "cell": {"a": 4.826, "b": 3.184, "c": 6.32, "beta": 91.18}, "sites": [["Hf", "1a", 0, 0, 0], ["Hf", "1a", 0.2484, 0, 0.4864], ["Hf", "1b", 0.5037, 0.5, 0.8444], ["Mo", "1b", 0.746, 0.5, 0.3478], ["B", "1a", 0.4798, 0, 0.1441], ["B", "1a", 0.7747, 0, 0.6332], ["B", "1b", 0.2942, 0.5, 0.1973], ["B", "1b", 0.9659, 0.5, 0.6888]]}}, "notes_on_the_results": {"notes": ["The relaxed crystal is itself among the listed phases, one built by analogy with a form of Ti₃MoB₄.", "No lower state came from starting with parallel or opposed spins."]}, "run_times": {"relaxation_and_ground_state": ["The learned potential PET-MAD, first guess at the structure, which DFT may not use (8 atoms): 17 s on 4 vCPUs (AMD EPYC).", "r²SCAN single point, 7 runs (8 atoms): from 20 s (320 k-points, light settings) to 50 s (320 k-points, spin-polarised, light settings) on 4 vCPUs (Intel Xeon), summing to 4.0 min.", "r²SCAN single point, 5 runs: from 10 s (8 atoms, 880 k-points) to 18 s (16 atoms, 162 k-points, spin-polarised, light settings) on 16 vCPUs (AMD EPYC), summing to 65 s.", "r²SCAN relaxation (8 atoms, 400 k-points, 6 steps): 12 s on 16 vCPUs (AMD EPYC).", "r²SCAN single point with band energies (8 atoms, 420 k-points, bands at 604 k-points): 10 s on 16 vCPUs (AMD EPYC).", "r²SCAN single point with density of states (8 atoms, 200 k-points, 1,600-point k-mesh for the density of states): 12 s on 16 vCPUs (AMD EPYC).", "r²SCAN+SOC single point with density of states (8 atoms, 200 k-points, 1,600-point k-mesh for the density of states): 70 s on 16 vCPUs (Intel Xeon).", "Together these used 62 vCPU-minutes."]}}